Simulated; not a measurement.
{"formula": "Rb2WClF6", "space_group": "P1", "property": "band gap", "method": {"name": "HSE06, without phonons or spin–orbit coupling", "program": "dft", "known_error": "In our one test on a magnet of a 4d or 5d metal HSE06's gap was about 2 eV wider than the measured one, and in 44 magnetic insulators of 3d metals it missed by 0.7 eV on average."}, "notes": ["The least direct gap is taken within one spin.", "Spin–orbit coupling, which is left out, may change this gap.", "An atomic sphere holds only a third to three quarters of a 4d or 5d ion's spin.", "Coordinates of k are in the reciprocal axes of the conventional cell.", "The remaining notes are on the crystal's structure and ground state.", "The gap in r²SCAN+U may be too narrow, but a U on Mo or W can also open a gap in a crystal that is really a metal.", "The magnetic orders were compared without spin–orbit coupling, which is strong on W, and can change which is lowest.", "r²SCAN+U can choose the wrong magnetic order, or give one to a crystal that really has none.", "A U can give moments to a compound with one d electron that really has none, as it does the metal SrVO₃, and VO₂, whose ions really pair."], "caution": "The crystal's structure or ground state is in some doubt; see the notes after the results.", "structure": {"cell": {"a": 5.718, "b": 5.644, "c": 7.815, "alpha": 70.68, "beta": 71.65, "gamma": 93.23}, "sites": [["Rb", "1a", 0, 0, 0], ["Rb", "1a", 0.3638, 0.3788, 0.4043], ["W", "1a", 0.7047, 0.6677, 0.7006], ["Cl", "1a", 0.4086, -0.017, 0.1964], ["F", "1a", -0.0144, 0.9175, 0.6435], ["F", "1a", 0.4114, 0.4339, 0.7591], ["F", "1a", 0.4919, 0.9126, 0.7022], ["F", "1a", 0.6623, 0.6151, 0.9631], ["F", "1a", 0.7773, 0.7012, 0.4375], ["F", "1a", 0.921, 0.423, 0.7028]], "relaxed_in": "r²SCAN+U (U = 3 eV on W)", "starting_structure": "a calculated one from the Alexandria database"}, "values": {"band_gap_eV": 2.17, "gap_type": "indirect, but nearly direct", "valence_top_at": "zone-boundary point k = (0.5, 0, 0.5)", "conduction_bottom_at": "zone-boundary point k = (0, 0, 0.5)", "least_direct_gap_eV": 2.18, "least_direct_gap_at": "zone-boundary point k = (0.5, 0, 0.5)", "band_gap_with_spin_orbit_eV": null, "sizes_of_the_largest_moments_within_atomic_spheres_μB": {"W": 0.44}}, "ground_state": {"method": "r²SCAN+U", "program": "dft", "energy_above_hull_meV_per_atom": 43, "band_gap_eV": 2.1, "band_gap_with_spin_orbit_eV": 2.05, "magnetic_order": "ferromagnetic", "kind_of_order_is_decided_in_this_method": false}, "notes_on_the_results": {"notes": ["Both edges belong to the majority spin.", "HSE06 with spin–orbit coupling isn't set up here for magnets. The change that the coupling makes in r²SCAN+U would leave a gap of 2.11 eV, but what it does to this partly filled shell there needn't hold in HSE06.", "The remaining notes are on the crystal's structure and ground state.", "The crystal's relaxation moved far from the starting structure.", "Started from a learned potential's guess instead, DFT relaxes the crystal into another form, with space group P1 and 22.33 Å³ per atom, which is 8 meV per atom lower, and which the energy above the hull doesn't count.", "The magnetic order is undecided, since the lowest states are too close to rank with confidence.", "The gap depends on the order: in r²SCAN+U and on the same k-points, another state, with opposed spins and no net moment, has a gap that is 0.05 eV wider."]}, "run_times": {"this_property": ["HSE06 single point with band energies, 2 runs (10 atoms, 45 k-points, bands at 7 k-points, spin-polarised): 65 s to 1.9 min each on 16 vCPUs (Intel Xeon).", "PBEsol+U single point, 2 runs (10 atoms, 12 k-points, spin-polarised): 17 s each on 4 vCPUs (Intel Xeon).", "PBEsol+U search for the lowest filling of the orbitals (10 atoms, 12 k-points, spin-polarised, light settings): 39 s on 4 vCPUs (Intel Xeon).", "Together these used 53 vCPU-minutes."]}}